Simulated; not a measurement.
{"formula": "SiC", "space_group": "P3m1", "property": "doping limits", "method": {"name": "r²SCAN supercells of the charged native defects, at one k-point, corrected for their size, and set against HSE06's band edges", "program": "VASP 6.6.1, with our DFT code for the band edges and the permittivity, and pydefect 0.10.1 for the correction", "known_error": "Where two crystals' limits differed by 0.75 eV or more, the one with the lower value had reached the higher measured carrier density in 26 of 26 p-type pairs, mostly against three oxides, and 36 of 47 n-type ones, and in wide gaps the limits can be too hopeful by 0.7 eV or more."}, "notes": ["A limit is the Fermi level at which the first of these native defects costs nothing, and says nothing of whether a dopant dissolves or is shallow.", "The remaining notes are on the crystal's structure and ground state.", "The gap in r²SCAN is typically 20 to 30% too narrow, by our tests."], "caution": "Some of these results are doubtful; see the notes after them.", "values": {"host_band_gap_eV": 2.63, "p_type_limit_above_valence_band_eV": -0.68, "n_type_limit_below_conduction_band_eV": -1.8, "growth_for_these_limits": "the best for each doping"}, "structure": {"cell": {"a": 3.078, "c": 12.593}, "sites": [["Si", "1a", 0, 0, 0], ["Si", "1a", 0, 0, 0.4005], ["Si", "1b", "1/3", "2/3", 0.2001], ["Si", "1b", "1/3", "2/3", 0.6005], ["Si", "1c", "2/3", "1/3", 0.8003], ["C", "1a", 0, 0, 0.15], ["C", "1a", 0, 0, 0.5509], ["C", "1b", "1/3", "2/3", 0.3505], ["C", "1b", "1/3", "2/3", 0.7505], ["C", "1c", "2/3", "1/3", 0.9503]], "relaxed_in": "r²SCAN", "starting_structure": "a calculated one from the Materials Project"}, "ground_state": {"method": "r²SCAN", "program": "our DFT code", "energy_above_hull_meV_per_atom": 0, "magnetic_order": "none"}, "notes_on_the_results": {"notes": ["The limits are from vacancies of Si and C; interstitial Si and C. Of the sites of Si and C, only three each were calculated. Net charges are in brackets, with any spin. With its electrons paired, each is taken at its usual charges, or, if it has none, at growing charges of both signs, up to one that is too great for it, and beyond 4 only as far as its ions' full charges lead. Unpaired electrons are tried where one of those states has a level for them. A listed state needn't be the defect's stable one anywhere in the gap, and at a high charge may include carriers that the host traps beside it. The supercell has 120 atoms, and its images lie 10.7 Å apart. There, at one mean-value k-point, away from Γ, VASP relaxed 49 defect structures with PBEsol, and then, with r²SCAN, each defect's best at each charge that it held. A relaxation stops, often at its first step in the second functional, once it is predicted to gain under 4 meV more in the first or 8 meV in the second, and that gain is counted. One that runs out of steps may have up to 50 meV left. The size correction (after Kumagai and Oba) uses a static permittivity of 9.8 to 10.2 by axis.", "Aligned by the mean electrostatic potential, HSE06's valence-band top lies 0.49 eV below r²SCAN's, and its conduction-band bottom 0.02 eV above r²SCAN's, whose gap is 2.12 eV with the supercell's settings. The chemical potentials are bounded by the crystal's competing phases, calculated in our DFT code with r²SCAN at 0 K. Any lower form of its own formula is ignored.", "p-type limit: −0.68 eV, counted from the valence-band top into the gap, and so inside the band. Only with the Fermi level there would the C vacancy (2+) cost nothing. This is in the growth that favours p-type doping most, with chemical potentials, counted from the elements at 0 K, of −0.60 eV for Si and 0.00 eV for C, in equilibrium with elemental C.", "In that growth, with the Fermi level at the valence-band top, the formation energies, in the order in which the donors would pin it, are 1.35 eV for the C vacancy (2+), 3.43 eV for interstitial Si (4+), 5.25 eV for interstitial C (4+), 4.79 eV for interstitial Si (3+, spin 1/2), 5.18 eV for interstitial C (3+, spin 1/2), 3.98 eV for interstitial C (2+), 2.97 eV for the C vacancy (+, spin 1/2) and 4.83 eV for interstitial C (+, spin 1/2). Where a defect costs more at a greater charge, by these energies it never takes that charge with the Fermi level in the gap. Around the C vacancy (2+), its 4 nearest Si (at first 1.89 Å away) move about 0.1 Å outwards.", "n-type limit: −1.80 eV, counted from the conduction-band bottom into the gap, and so inside the band. Only with the Fermi level there would the Si vacancy (4−) cost nothing. This is in the growth that favours n-type doping most, with chemical potentials, counted from the elements at 0 K, of 0.00 eV for Si and −0.60 eV for C, in equilibrium with elemental Si.", "In that growth, with the Fermi level at the conduction-band bottom, the formation energies, in the order in which the acceptors would pin it, are 7.21 eV for the Si vacancy (4−), 6.49 eV for the Si vacancy (3−, spin 1/2), 4.68 eV for the C vacancy (2−), 7.47 eV for interstitial C (2−), 4.51 eV for the C vacancy (−, spin 1/2) and 6.96 eV for interstitial C (−, spin 1/2). Where a defect costs more at a greater charge, by these energies it never takes that charge with the Fermi level in the gap. Around the Si vacancy (4−), its 4 nearest C (at first 1.89 Å away) move about 0.15 Å outwards.", "HSE06 often falls short in a gap this wide. DD-RSH-CAM, a hybrid whose exact exchange follows the crystal's screening in r²SCAN, puts the band edges 2.9 eV apart, by our DFT code and without spin–orbit coupling. With its edges in place of HSE06's, the same defects would give a p-type limit of −0.62 eV and an n-type limit of −1.64 eV. In our tests on four oxides and nitrides, published n-type limits lay within about 0.2 eV of DD-RSH-CAM's, and three p-type ones between the two hybrids'.", "The C vacancy (4+) and the C vacancy (3+) are left out, since each doesn't hold that charge here, and takes electrons from the valence band or from distant atoms. The C vacancy (4−), the C vacancy (3−), interstitial C (4−) and interstitial C (3−) are left out, since each doesn't hold that charge here, and gives electrons to the conduction band or to distant atoms. Whether a defect holds a charge was tested only in PBEsol or r²SCAN, so a state that is left out might be held with the Fermi level between r²SCAN's band edge and HSE06's. The p-type limit lies beyond r²SCAN's own band edge, so such a state could pin the Fermi level sooner. Far inside a band, a charge state that wasn't calculated can form first. So may one that the defect doesn't hold at the band's edge. Such a limit can therefore be too hopeful, by up to about 1 eV.", "Another form of this crystal is 1 meV per atom lower, so this one may be unstable to a distortion that this supercell can't hold.", "The remaining notes are on the crystal's structure and ground state.", "Another structure of this formula is level with the crystal within the error of its estimate. The estimate rests on a stored DFT result in VASP's r²SCAN, shifted by a fit to the scale of our DFT code's r²SCAN. Only the shift depends on a structure that a learned potential relaxed."]}, "run_times": {"this_property": ["Our DFT code, r²SCAN single point (10 atoms, 144 k-points): 7 s on 4 vCPUs (AMD EPYC).", "Our DFT code, HSE06 single point with band energies (10 atoms, 144 k-points, bands at 1 k-point): 27 s on 16 vCPUs (AMD EPYC).", "Our DFT code, r²SCAN single point with band energies (10 atoms, 225 k-points, bands at 4 k-points): 5 s on 4 vCPUs (AMD EPYC).", "Our DFT code, r²SCAN DFPT Γ-point phonons, permittivity and Born charges with their ground state (10 atoms, 144 k-points, further k-points of its own for the field's response): 15 s on 16 vCPUs (AMD EPYC).", "pydefect, finite-size charge corrections, 63 runs: 2 to 4 s each on 4 vCPUs, summing to 2.8 min.", "Our DFT code, r²SCAN DFPT permittivity and Born charges with their ground state (10 atoms, 144 k-points, further k-points of its own for the field's response): 10 s on 16 vCPUs (AMD EPYC).", "Our DFT code, RPA@r²SCAN dielectric matrix at one q-point with its ground state (10 atoms, 9 k-points, 928 empty bands, 150 eV screening cutoff): 17 s on 16 vCPUs (AMD EPYC).", "Our DFT code, DD-RSH-CAM single point (10 atoms, 144 k-points): 21 s on 16 vCPUs (AMD EPYC).", "Our DFT code, DD-RSH-CAM's screened stand-in single point with band energies (10 atoms, 144 k-points, bands at 1 k-point): 26 s on 16 vCPUs (AMD EPYC).", "Its runs, timed or not, include those on the perfect crystal, and any on an element, but not those behind its hull of competing phases."]}}